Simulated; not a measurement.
{"formula": "C12H10Br2Te", "space_group": "I4_1", "property": "electric field gradients and quadrupole couplings", "method": {"name": "r²SCAN+rVV10", "program": "dft", "known_error": "In our tests on 74 crystals, 83 quadrupole couplings of various elements lay typically 10% from the measured ones, and within 25% four times in five, though small ones can be far off."}, "notes": ["The gradients are for atoms at rest. Vzz is the tensor's principal value of largest size. A coupling is the size of eQVzz/h, for the isotope's tabulated quadrupole moment Q (Stone, IAEA, INDC(NDS)-0833, 2021). A site's number counts its element's sites in the structure's order.", "Spin–orbit coupling is left out, which can move the gradients at and beside Te. In our tests it moved some heavy elements' by next to nothing, and Bi's in Bi₂Se₃ by over half.", "Our tests had no ²H. Where water or a CH₃, NH₃ or NH₄ group turns, a measured coupling is an average, and can be far smaller.", "The remaining notes are on the crystal's structure and ground state.", "In a crystal of molecules, the gap in r²SCAN+rVV10 was typically 35 to 45% narrower than by G₀W₀ in our tests."], "caution": "Some of these results are doubtful; see the notes after them.", "structure": {"cell": {"a": 11.363, "c": 9.444}, "sites": [["C", "8b", 0.0043, 0.6406, 0], ["C", "8b", 0.0047, 0.8284, 0.1853], ["C", "8b", 0.0828, 0.3522, 0.1032], ["C", "8b", 0.082, 0.2573, 0.1961], ["C", "8b", 0.0914, 0.8201, 0.0822], ["C", "8b", 0.0915, 0.7258, 0.9881], ["H", "8b", 0.0053, 0.9015, 0.259], ["H", "8b", 0.0815, 0.1508, 0.8616], ["H", "8b", 0.1135, 0.6595, 0.3245], ["H", "8b", 0.1491, 0.251, 0.2771], ["H", "8b", 0.1594, 0.7192, 0.9082], ["Te", "4a", 0, 0, 0.6001], ["Br", "8b", 0.0088, 0.2378, 0.5946]], "relaxed_in": "r²SCAN+rVV10", "starting_structure": "a measured one from the Crystallography Open Database"}, "values": {"sites": {"C1": {"Vzz_1e21_V_per_m2": -2.64, "asymmetry": 0.28}, "C2": {"Vzz_1e21_V_per_m2": 3.29, "asymmetry": 0.14}, "C3": {"Vzz_1e21_V_per_m2": 3.07, "asymmetry": 0.26}, "C4": {"Vzz_1e21_V_per_m2": 3.13, "asymmetry": 0.1}, "C5": {"Vzz_1e21_V_per_m2": 3.14, "asymmetry": 0.12}, "C6": {"Vzz_1e21_V_per_m2": 3.03, "asymmetry": 0.22}, "H1": {"Vzz_1e21_V_per_m2": 2.93, "asymmetry": 0.05, "isotope": "2H", "quadrupole_coupling_size_MHz": 0.202, "highest_NQR_line_MHz": 0.154}, "H2": {"Vzz_1e21_V_per_m2": 2.84, "asymmetry": 0.07, "isotope": "2H", "quadrupole_coupling_size_MHz": 0.196, "highest_NQR_line_MHz": 0.151}, "H3": {"Vzz_1e21_V_per_m2": 2.85, "asymmetry": 0.06, "isotope": "2H", "quadrupole_coupling_size_MHz": 0.197, "highest_NQR_line_MHz": 0.15}, "H4": {"Vzz_1e21_V_per_m2": 2.86, "asymmetry": 0.06, "isotope": "2H", "quadrupole_coupling_size_MHz": 0.198, "highest_NQR_line_MHz": 0.151}, "H5": {"Vzz_1e21_V_per_m2": 2.84, "asymmetry": 0.07, "isotope": "2H", "quadrupole_coupling_size_MHz": 0.196, "highest_NQR_line_MHz": 0.151}, "Te": {"Vzz_1e21_V_per_m2": 52.3, "asymmetry": 0.97}, "Br": {"Vzz_1e21_V_per_m2": 42.4, "asymmetry": 0.02, "Vzz_axis": "at right angles to c (towards a neighbouring Te)", "isotope": "79Br", "quadrupole_coupling_size_MHz": 316, "highest_NQR_line_MHz": 158}}}, "ground_state": {"method": "r²SCAN+rVV10", "program": "dft", "energy_above_hull_meV_per_atom": 165, "magnetic_order": "none"}, "notes_on_the_results": {"notes": ["Among the atoms of Br, Vzz lies along 4 different directions.", "By Löwdin's projections, Br's p orbital along the axis of Vzz holds 1.55 electrons, and the two across it 1.95 each on average. These counts move charge from anions to cations, so they compare only between sites with like neighbours, and to about 0.03 electron. In our tests such counts followed large changes of a gradient, but not always those of about 10%.", "Where the asymmetry is near 1, Vzz's sign and axis say little."]}, "run_times": {"this_property": ["r²SCAN+rVV10 single point with electric field gradients (50 atoms, 4×4×4 k-mesh): 21 s on 16 vCPUs (Intel Xeon).", "r²SCAN+rVV10 single point (50 atoms, 4×4×4 k-mesh): 18 s on 16 vCPUs (AMD EPYC).", "Together these used 10 vCPU-minutes."]}}